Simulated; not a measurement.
{"title": "The binding of In–Pd pairs in Ag", "host": {"structure": "face-centred cubic", "space_group": "Fm-3m (225)", "sites_in_the_supercell": 108, "its_shortest_side_Å": 12.3}, "method": "Plane-wave PAW DFT in VASP 6.6.1, at 0 K and with no zero-point energy, in one periodic supercell of the ideal crystal. The learned potential PET-MAD proposed starts, and r²SCAN relaxed them. PBEsol and RPBE are single points on those structures, scaled to each one's own volume, and might themselves prefer others. All three share r²SCAN's corrections for a denser k-mesh and for elastic images. Relaxations were at a fixed lattice, at 420 eV on a 2×2×2 shifted mesh. The pairs' began shaken, and any symmetry that they nearly ended with was then made exact. The guests' values are from final single points at 500 eV, on a 4×4×4 shifted mesh, with Gaussian smearing of 0.2 eV extrapolated to none. The denser mesh is 6×6×6 shifted, with r²SCAN's density held, so VASP warns of its stress and forces, which aren't used. The potential relaxed 15 placings of the pair, and r²SCAN 3 of those: the nearest few, and the potential's lowest. So a lower form, or a bound one further apart, can have been missed. No run with a guest had spin.", "definitions": "A binding energy is the total energy of the two lone guests' cells, less that of the pair's cell and the perfect one, so it's positive where they attract. It's corrected for each cell's elastic energy with its periodic images, by point dipoles in an anisotropic continuum, from r²SCAN's stresses and stiffness in all three methods. Each guest is on the site that r²SCAN found lowest for it alone, of those listed as tried, and may shift in a pair. Only the lowest place of each sort is given, and another, such as a second kind of void, can lie within 0.03 eV. The host lacks only the atoms that the guests replace. No further vacancy, antisite or third guest takes part, and nothing precipitates, though any of those may lie far lower. Spins are collinear, with no spin–orbit coupling. A relaxation volume is that by which the free crystal would swell, and a moment is that in the atom's own sphere. A guest's neighbours are the host's atoms up to 0.35 Å beyond its nearest. A lone guest's offset of under 0.1 Å from its site may only be left from a shaken start.", "lab_check": "Pairs of two substitutional guests narrowly missed one of our marks against measurements. For five first-neighbour pairs of In in Cu and Ag, measured by perturbed angular correlation (tabulated by Baumvol et al., Phys. Rev. B 22, 5115), r²SCAN's mean error is 0.032 eV, or 29% of their mean binding, where the mark was 30%. But its mean error in their differences is 78% of the mean difference, where the mark was 70%. The sign is right in those five, and in five of six others of In in Ag (measured by Sternik and Królas). The sixth, In–Mn, attracts in the lab, while r²SCAN finds next to no binding. No other host, and no non-metal guest, was checked.", "known_errors": "The cell's size is probably the largest error. Going from 108 to 256 atoms moved r²SCAN's binding energy of the closest pair by 0.004 eV (2%) for Al–Al in Cu and 0.005 (10%) for Cu–Cu in Al, but by 0.08 (48%) for Ti–O in Al, whose greatest fell by 0.06 (60%). So one of under about 0.1 eV may be the cell's, even where the methods agree. Relaxing at the coarser settings can leave 0.02 eV, which is 20% of a weak binding of 0.1 eV. In five cases, denser meshes moved r²SCAN's by up to 0.024 eV (at most 14% of a case's largest), and the other two methods', with the shared correction, by up to 0.04 (at most 42%). In two, a higher cutoff with harder datasets moved them by up to 0.008 eV (5%). Those tests moved a lone guest's relaxation volume by up to 1.3 Å³ (20%). A harder search with the same potential, from another seed, found no lower pair in 6 of 6 cases. All these tests were in Al or Cu, but for one of the self-consistent mesh in Mo. Halving the smearing moves a binding energy by 0.005 eV on average (5% of a weak one), and by up to 0.025. No second code has repeated these values.", "host's_volume_per_atom_Å³": {"r²SCAN": 17.31, "PBEsol": 16.64, "RPBE": 18.67}, "lone_guests_in_r²SCAN": {"In": {"site": "in place of Ag", "neighbours_Å": "12 Ag at 2.93", "off_its_site_Å": 0.0, "Bader_charge": 0.47, "relaxation_volume_Å³": 3.2, "principal_elastic_dipoles_eV": [2.1, 2.1, 2.1]}, "Pd": {"site": "in place of Ag", "neighbours_Å": "12 Ag at 2.88", "off_its_site_Å": 0.0, "Bader_charge": -0.24, "relaxation_volume_Å³": -3.5, "principal_elastic_dipoles_eV": [-2.2, -2.2, -2.2]}}, "pairs": [{"distance_Å": 2.79, "binding_energy_eV": {"r²SCAN": 0.11, "PBEsol": 0.111, "RPBE": 0.094}, "of_which_the_corrections_eV": {"for_images": -0.002, "to_the_densest_mesh": -0.042}, "r²SCAN": {"their_sites'_distance_Å": 2.9, "shared_neighbours": 4, "change_in_relaxation_volume_Å³": 0.2, "host's_largest_move_Å": 0.04, "In": {"neighbours_Å": "4 Ag at 2.90, 2 Ag at 2.93, 4 Ag at 2.96, 1 Ag at 2.98", "off_its_site_Å": 0.08, "Bader_charge": 0.51}, "Pd": {"neighbours_Å": "2 Ag at 2.89, 8 Ag at 2.90, 1 Ag at 2.91", "off_its_site_Å": 0.03, "Bader_charge": -0.29}}}, {"distance_Å": 4.12, "binding_energy_eV": {"r²SCAN": -0.023, "PBEsol": -0.014, "RPBE": -0.026}, "of_which_the_corrections_eV": {"for_images": -0.002, "to_the_densest_mesh": -0.038}, "r²SCAN": {"their_sites'_distance_Å": 4.11, "shared_neighbours": 4, "change_in_relaxation_volume_Å³": 0.5, "host's_largest_move_Å": 0.04, "In": {"neighbours_Å": "4 Ag at 2.92, 8 Ag at 2.93", "off_its_site_Å": 0.0, "Bader_charge": 0.47}, "Pd": {"neighbours_Å": "4 Ag at 2.88, 8 Ag at 2.89", "off_its_site_Å": 0.02, "Bader_charge": -0.24}}}, {"distance_Å": 5.04, "binding_energy_eV": {"r²SCAN": -0.011, "PBEsol": -0.003, "RPBE": -0.018}, "of_which_the_corrections_eV": {"for_images": -0.002, "to_the_densest_mesh": -0.029}, "r²SCAN": {"their_sites'_distance_Å": 5.03, "shared_neighbours": 2, "change_in_relaxation_volume_Å³": 0.4, "host's_largest_move_Å": 0.04, "In": {"neighbours_Å": "3 Ag at 2.92, 7 Ag at 2.93, 2 Ag at 2.94", "off_its_site_Å": 0.0, "Bader_charge": 0.47}, "Pd": {"neighbours_Å": "9 Ag at 2.88, 2 Ag at 2.89, 1 Ag at 2.90", "off_its_site_Å": 0.01, "Bader_charge": -0.24}}}], "greatest_binding_energy_of_these_eV": {"r²SCAN": 0.11, "PBEsol": 0.111, "RPBE": 0.094}, "the_methods'_agreement": {"the_closest_form": "attracts in r²SCAN, PBEsol and RPBE", "each_method's_lowest_form": "attracts in r²SCAN, PBEsol and RPBE", "methods_that_prefer_another_form_than_r²SCAN's_by_over_0.02_eV": "none"}, "pairing_constant": {"about": "The number of pairs over the product of the lone guests' numbers, all three counted per host atom, in a dilute solution at equilibrium. It's summed over the listed forms that bind, each by its number of orientations, and has no vibrational or magnetic entropy, so it's good only to an order of magnitude at best. It's less sure where a lone guest rattles on its site, as F does in Cu, whose 24 orientations could as well count as one. The guests may not move fast enough to reach it.", "log10_at_100_°C": {"r²SCAN": 2.6, "PBEsol": 2.6, "RPBE": 2.3}, "log10_at_400_°C": {"r²SCAN": 1.9, "PBEsol": 1.9, "RPBE": 1.8}}, "atoms_near_r²SCAN's_lowest_pair_Å": "In 0.00 0.00 0.00; Pd 1.97 -1.97 0.00; Ag 4.04 0.04 0.00; Ag -0.04 -4.04 0.00; Ag 2.00 -4.03 2.04; Ag 4.03 -2.00 2.04; Ag 2.00 -4.03 -2.04; Ag 4.03 -2.00 -2.04; Ag 2.02 0.05 2.08; Ag -0.05 -2.02 2.08; Ag 2.02 0.05 -2.08; Ag -0.05 -2.02 -2.08; Ag 4.03 -4.03 0.00; Ag 2.01 2.13 0.00; Ag -2.13 -2.01 0.00; Ag -2.12 0.05 2.06; Ag -0.05 2.12 2.06; Ag -2.12 0.05 -2.06; Ag -0.05 2.12 -2.06; Ag -2.11 2.11 0.00", "doubts": ["Some of these results are doubtful; see the notes after them."], "notes_on_the_results": {"doubts": ["At 4.12 and 5.04 Å, the correction to the densest mesh is over half the size of r²SCAN's binding energy, and a denser one could change it again. The methods share that correction, so their agreement doesn't test it."]}, "run_times": ["a reference's energy against its size, by r²SCAN in VASP (1 atoms): 151 s on 32 vCPUs (AMD EPYC).", "a reference's energy against its size, by PBEsol in VASP (1 atoms): 57 s on 32 vCPUs (AMD EPYC).", "a reference's energy against its size, by RPBE in VASP (1 atoms): 54 s on 32 vCPUs (AMD EPYC).", "a relaxation by r²SCAN at the quick settings, in VASP, 6 runs (108 atoms): 757 to 2,487 s each on 32 vCPUs (AMD EPYC, Intel Xeon).", "the strained host, for its stiffness, by r²SCAN in VASP, 6 runs (1 atoms): 492 to 658 s each on 32 vCPUs (AMD EPYC).", "tests of the perfect cell for a distortion and a moment, by r²SCAN in VASP (108 atoms): 5,151 s on 32 vCPUs (Intel Xeon).", "a single point by r²SCAN at the final settings, and on a denser mesh with its density held, in VASP, 6 runs (108 atoms): 2,325 to 12,621 s each on 32 vCPUs (AMD EPYC, Intel Xeon).", "a search with the learned potential PET-MAD, 3 runs: 35 to 55 s each on 8 vCPUs (AMD EPYC, Intel Xeon).", "a single point by PBEsol at the final settings, in VASP, 6 runs (108 atoms): 362 to 1,847 s each on 32 vCPUs (AMD EPYC, Intel Xeon).", "a single point by RPBE at the final settings, in VASP, 6 runs (108 atoms): 410 to 3,685 s each on 32 vCPUs (AMD EPYC)."]}